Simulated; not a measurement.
{"formula": "RbScGeCl6", "space_group": "P312", "property": "band gap", "method": {"name": "HSE06, without phonons or spin–orbit coupling, but for the values that name the coupling", "program": "dft"}, "notes": ["HSE06's band edges were sought on its k-mesh, at points where the ground state's bands lie at or near their edges, and where its own levels pointed to a narrower gap. So a place that symmetry doesn't fix is usually taken from those bands, and is only rough.", "Coordinates of k are in the reciprocal axes of the conventional cell."], "values": {"band_gap_eV": 4.35, "gap_type": "indirect, but nearly direct", "valence_top_at": "near k = (0.67, −0.33, 0.33)", "conduction_bottom_at": "near k = (0.33, 0.33, 0.11)", "least_direct_gap_eV": 4.36, "least_direct_gap_at": "near k = (0.67, −0.33, 0.33)", "band_gap_with_spin_orbit_eV": 4.34}, "structure": {"cell": {"a": 6.716, "c": 7.004}, "sites": [["Rb", "1a", 0, 0, 0], ["Sc", "1d", "1/3", "2/3", 0.5], ["Ge", "1f", "2/3", "1/3", 0.5], ["Cl", "6l", 0.0175, 0.38, 0.293]], "relaxed_in": "r²SCAN+rVV10", "starting_structure": "a calculated one from the Alexandria database"}, "ground_state": {"method": "r²SCAN+rVV10", "program": "dft", "energy_above_hull_meV_per_atom": 39, "band_gap_eV": 3.4, "magnetic_order": "none"}, "notes_on_the_results": {"notes": ["The gap with spin–orbit coupling is HSE06's, less the 0.01 eV that the coupling takes from the gap in r²SCAN on this structure."], "on_the_method": {"known_error": "In our tests on ten ionic halides to which it gave 4 to 6 eV, HSE06 was 1.1 to 2.6 eV narrower than the measured band gap."}}, "run_times": {"this_property": ["HSE06 single point with band energies (9 atoms, 3×3×3 k-mesh, bands at 5 k-points): 26 s on 16 vCPUs (Intel Xeon).", "r²SCAN single point, 2 runs (9 atoms): 5 s (4×4×4 k-mesh) and 14 s (150 k-points) on 4 vCPUs (Intel Xeon).", "r²SCAN single point with band energies, 2 runs (9 atoms, 4×4×4 k-mesh): 8 s (bands at 13 k-points) and 10 s (bands at 36 k-points) on 4 vCPUs.", "r²SCAN+SOC single point with band energies (9 atoms, 4×4×4 k-mesh, with a search for the band edges over many further k-points): 27 s on 16 vCPUs (Intel Xeon).", "Together these used 17 vCPU-minutes.", "Of these, the runs added for a study of the band edges with spin–orbit coupling (methods run: r²SCAN, r²SCAN+SOC) used 9.7 vCPU-minutes.", "A calculation may also rest on runs that weren't added for it."]}}